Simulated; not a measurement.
{"material": "amorphous Si₇₁Al₂₀Mg₉ oxide", "family": "silicate glasses and oxynitrides", "design": {"base": "Si", "second": "Al", "second_percent": 20, "third": "Mg", "third_percent": 9, "fourth": null, "fourth_percent": 0, "nitrogen": 0}, "nominal_atomic_percent": {"Al": 7.12, "Mg": 3.2, "O": 64.41, "Si": 25.27}, "method": "One cell of this glass, which learned potentials quenched from the melt and DFT then relaxed. One cell's values scatter about the glass's. Springs kept the hot anions from pairing. So fast a quench leaves more disorder than a real glass has, and the composition may really crystallise or unmix. VASP then calculated the cells in r²SCAN+rVV10 at one k-point, without spin. A cell counts as relaxed if no force is over 0.15 eV/Å. A learned potential proposes how the ions follow a strain or a field, and directions in which it slides are pinned. That can leave one cell's modulus a fifth too high. The moduli are Voigt's averages, an upper bound. Neighbours are counted within 1.32 times the cation's usual distance to its three nearest anions, and their means are over the cations. The mean bond length averages each kind of bond's median. The formation energy is from the elements' crystals and molecules, whose runs had their own cutoff and k-meshes, with no correction. The electrons' responses are plain r²SCAN's. The spectrum is of independent electrons on a finer mesh, with the empty bands raised by HSE06's shift. Tauc's line is fitted where α is 30,000 to 200,000 per cm, and no gap is given where it ends well below the cells' lowest transitions. The index is at 633 nm, from ε∞ in a finite field, with that spectrum's dispersion.", "check_against_measurements": {"summary": "Against measurements on dense films and bulk glasses of oxides and oxynitrides, this method's mean error, and its root-mean-square error in a change, were: density 1% low and 5% (45 cases); Young's modulus 18% low and 21% (29 cases); index 1% high and 3% (34 cases); dielectric constant κ 3% low and 37% (76 cases); Tauc gap 13% low and 23% (31 cases, and 1 with no value). Over amorphous materials of all sorts, they were 1% high and 2% for 50 bond lengths, and 1% high and 13% for 53 coordination numbers. No formation energy or thermal conductivity was compared.", "properties": {"density": {"bar": "met", "least_change_taken_as_resolved": "12%"}, "Young's modulus": {"bar": "missed, with an error in a change of 21% (23% among films), against a bar of 11% and 64% for predicting no change", "least_change_taken_as_resolved": "26%"}, "refractive index": {"bar": "missed, with an error in a change of 4.1% among films, against a bar of 3.5% and 19% for predicting no change", "least_change_taken_as_resolved": "7%"}, "dielectric constant κ": {"bar": "missed, with an error in a change of 37% (45% among films), against a bar of 15% and 90% for predicting no change", "least_change_taken_as_resolved": "57%"}, "Tauc gap": {"bar": "missed, with an error in a change of 23%, against a bar of 9% and 39% for predicting no change", "least_change_taken_as_resolved": "26%"}, "mean bond length": {"bar": "missed, with an error in a change of 2.7% among films, against a bar of 2% and 22% for predicting no change", "least_change_taken_as_resolved": "4%"}, "mean coordination number": {"bar": "missed, with an error in a change of 13% (15% among films), against a bar of 10% and 69% for predicting no change", "least_change_taken_as_resolved": "17%"}}}, "atoms_in_the_cell": {"Al": 8, "Mg": 3, "O": 65, "Si": 25}, "density_g_per_cm3": 2.455, "youngs_modulus_gpa": 79.852, "mean_coordination": 4.028, "mean_bond_length_angstrom": 1.688, "formation_energy_ev_per_atom": -3.027, "static_dielectric_constant": 4.804, "refractive_index": 1.516, "tauc_gap_ev": 6.741, "bulk_modulus_gpa": 46.622, "shear_modulus_gpa": 32.873, "electronic_dielectric_constant": 2.273, "hse06_gap_between_levels_at_gamma_ev": 5.981, "failures": [], "structure_from_the_learned_potential": {"cubic_cell_side_angstrom": 11.117, "positions_angstrom": {"Al": [[0.322, 0.008, 11.082], [4.259, 4.114, 8.554], [10.138, 9.544, 7.537], [7.159, 4.328, 7.946], [0.381, 1.274, 3.301], [0.208, 1.248, 8.162], [0.487, 6.266, 0.262], [4.326, 9.548, 8.749]], "Mg": [[9.906, 1.182, 5.76], [7.803, 7.119, 7.127], [2.805, 6.467, 9.205]], "O": [[2.012, 1.9, 3.174], [5.091, 8.107, 3.657], [8.445, 8.916, 7.82], [4.306, 5.514, 5.286], [4.063, 5.824, 7.898], [8.467, 1.247, 10.377], [5.489, 4.833, 3.046], [7.586, 9.889, 10.186], [8.497, 5.56, 8.261], [11.078, 2.514, 6.9], [10.068, 0.194, 7.544], [7.692, 2.785, 7.268], [9.962, 10.298, 0.052], [0.641, 9.026, 3.546], [1.689, 0.463, 7.905], [7.284, 2.463, 2.016], [5.939, 8.841, 8.499], [6.098, 9.952, 5.351], [5.015, 7.727, 6.295], [10.068, 2.196, 3.843], [9.628, 7.476, 3.711], [9.396, 3.237, 0.651], [8.398, 9.89, 4.054], [7.103, 0.159, 8.034], [9.884, 4.3, 5.398], [6.421, 0.517, 3.446], [1.64, 5.038, 0.728], [4.352, 4.502, 0.746], [5.89, 3.998, 9.039], [4.391, 10.453, 10.227], [1.009, 6.575, 4.07], [9.522, 3.447, 9.196], [1.927, 9.87, 5.805], [0.25, 4.292, 3.182], [0.196, 8.848, 8.58], [2.611, 2.56, 0.57], [11.024, 1.53, 10.004], [2.93, 8.445, 8.866], [7.928, 11.057, 1.448], [6.472, 5.62, 6.835], [3.765, 3.146, 7.234], [5.545, 0.876, 0.927], [7.345, 7.716, 5.058], [0.675, 0.847, 1.495], [1.519, 10.056, 10.521], [3.025, 1.119, 5.72], [5.171, 9.44, 1.416], [11.027, 5.035, 7.756], [8.759, 4.383, 2.936], [0.08, 0.161, 4.611], [2.848, 4.732, 3.373], [5.393, 6.825, 1.3], [3.996, 10.462, 7.353], [0.033, 7.193, 1.635], [1.351, 4.444, 5.58], [1.419, 7.297, 10.314], [7.935, 0.775, 5.641], [2.976, 4.44, 9.733], [5.575, 1.479, 6.353], [7.357, 8.137, 2.433], [4.46, 2.995, 4.618], [3.194, 0.119, 1.428], [10.343, 5.717, 10.29], [7.074, 4.794, 0.949], [10.51, 9.08, 5.902]], "Si": [[0.069, 7.554, 3.168], [8.134, 3.739, 1.582], [2.653, 11.016, 6.734], [6.777, 0.958, 1.937], [0.537, 9.75, 5.001], [8.269, 8.287, 3.768], [4.291, 4.48, 4.067], [5.788, 8.398, 5.078], [7.208, 10.857, 4.596], [2.292, 1.423, 1.671], [9.597, 2.385, 10.387], [7.035, 1.364, 6.962], [1.452, 8.77, 9.566], [5.745, 8.15, 2.152], [0.03, 4.076, 6.452], [5.582, 5.22, 1.472], [9.888, 5.032, 8.95], [4.17, 2.204, 6.012], [4.539, 10.738, 0.643], [4.947, 6.134, 6.6], [1.417, 5.021, 4.042], [8.492, 10.865, 11.067], [2.849, 4.142, 0.227], [9.966, 3.823, 3.834], [7.239, 9.758, 8.612]]}}, "structure_relaxed_by_dft": {"cubic_cell_side_angstrom": 11.117, "positions_angstrom": {"Al": [[0.33, 0.011, 11.083], [4.265, 4.11, 8.557], [10.138, 9.538, 7.535], [7.159, 4.336, 7.943], [0.378, 1.273, 3.305], [0.204, 1.243, 8.155], [0.484, 6.263, 0.268], [4.327, 9.542, 8.749]], "Mg": [[9.904, 1.179, 5.757], [7.794, 7.127, 7.136], [2.788, 6.454, 9.192]], "O": [[2.01, 1.904, 3.187], [5.086, 8.104, 3.659], [8.445, 8.921, 7.81], [4.308, 5.509, 5.289], [4.056, 5.819, 7.901], [8.471, 1.241, 10.37], [5.497, 4.842, 3.04], [7.593, 9.884, 10.182], [8.501, 5.56, 8.253], [11.071, 2.511, 6.902], [10.071, 0.187, 7.537], [7.689, 2.792, 7.274], [9.971, 10.304, 0.069], [0.644, 9.025, 3.543], [1.691, 0.464, 7.904], [7.288, 2.468, 2.019], [5.939, 8.833, 8.5], [6.093, 9.952, 5.358], [4.999, 7.732, 6.299], [10.07, 2.2, 3.851], [9.629, 7.473, 3.717], [9.399, 3.233, 0.653], [8.394, 9.89, 4.064], [7.098, 0.159, 8.034], [9.888, 4.313, 5.399], [6.417, 0.522, 3.449], [1.635, 5.032, 0.717], [4.352, 4.504, 0.743], [5.896, 4.013, 9.046], [4.391, 10.446, 10.226], [1.013, 6.577, 4.082], [9.528, 3.448, 9.195], [1.932, 9.865, 5.809], [0.25, 4.298, 3.179], [0.194, 8.848, 8.585], [2.619, 2.559, 0.578], [11.025, 1.523, 10.0], [2.932, 8.44, 8.866], [7.921, 11.058, 1.448], [6.468, 5.632, 6.843], [3.782, 3.156, 7.221], [5.539, 0.887, 0.924], [7.338, 7.716, 5.068], [0.673, 0.856, 1.497], [1.523, 10.049, 10.53], [3.027, 1.118, 5.715], [5.176, 9.452, 1.423], [11.036, 5.033, 7.758], [8.756, 4.389, 2.937], [0.082, 0.16, 4.614], [2.854, 4.739, 3.365], [5.386, 6.833, 1.291], [4.002, 10.46, 7.353], [0.038, 7.184, 1.642], [1.36, 4.432, 5.577], [1.421, 7.29, 10.318], [7.937, 0.775, 5.646], [2.973, 4.43, 9.728], [5.577, 1.475, 6.342], [7.353, 8.132, 2.441], [4.465, 2.995, 4.606], [3.192, 0.118, 1.435], [10.345, 5.718, 10.291], [7.076, 4.798, 0.936], [10.517, 9.067, 5.905]], "Si": [[0.069, 7.551, 3.175], [8.134, 3.746, 1.579], [2.657, 11.016, 6.732], [6.773, 0.965, 1.938], [0.54, 9.746, 5.0], [8.269, 8.284, 3.776], [4.298, 4.484, 4.06], [5.778, 8.4, 5.083], [7.202, 10.86, 4.601], [2.294, 1.427, 1.682], [9.599, 2.382, 10.385], [7.033, 1.367, 6.964], [1.453, 8.763, 9.572], [5.741, 8.152, 2.152], [0.036, 4.073, 6.45], [5.585, 5.227, 1.463], [9.889, 5.034, 8.948], [4.175, 2.204, 6.0], [4.538, 10.742, 0.645], [4.938, 6.138, 6.601], [1.423, 5.021, 4.04], [8.495, 10.861, 11.069], [2.85, 4.139, 0.226], [9.964, 3.829, 3.833], [7.239, 9.757, 8.608]]}}, "run_times": ["melt and quench on the learned potential PET-MAD-S 1.6 (with VASP's single points, to correct its pressure), 6 runs (96 to 104 atoms): 6,403 to 7,622 s each on 4 vCPUs (AMD EPYC).", "r²SCAN+rVV10 relaxation in VASP, 6 runs (96 to 104 atoms): 242 to 549 s each on 16 vCPUs (AMD EPYC, Intel Xeon).", "r²SCAN response to a field in VASP, 4 runs (96 to 101 atoms): 902 to 1,183 s each on 16 vCPUs (AMD EPYC, Intel Xeon).", "r²SCAN+rVV10 force constants in VASP, 4 runs (96 to 101 atoms): 446 to 744 s each on 16 vCPUs (AMD EPYC, Intel Xeon).", "r²SCAN+rVV10 elastic constants in VASP, 6 runs (96 to 104 atoms): 562 to 980 s each on 16 vCPUs (AMD EPYC, Intel Xeon).", "HSE06 levels in VASP, 4 runs (96 to 101 atoms): 118 to 151 s each on 16 vCPUs (AMD EPYC, Intel Xeon).", "r²SCAN optical spectrum in VASP, 4 runs (96 to 101 atoms): 521 to 607 s each on 16 vCPUs (AMD EPYC, Intel Xeon).", "r²SCAN response to a field in VASP (again, by damped steps, as the Born charges had missed their sum rule), 3 runs (96 to 101 atoms): 1,537 to 2,163 s each on 16 vCPUs (AMD EPYC, Intel Xeon)."]}